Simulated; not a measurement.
{"title": "an adsorbed WO₂ taking F from the terrace, and leaving as WO₂F, on W(110) with 4 F on the cell's terrace", "sort": "a metal adatom's uptake of a ligand, and its desorption", "process": "chemical etching, by neutral molecules or atoms in a vacuum, with no ions, light or solvent", "equation": "*WO₂ + *F → WO₂F(g)", "notation": "A star marks an atom or group that is bound to the metal, and (g) one molecule in the gas. The adatom is written with every ligand that touches it, whether or not that also touches the terrace.", "surface": "W(110), with one W adatom as *WO₂, and 4 further F on the terrace in each cell (3.5 per nm²). A learned potential relaxed 240 arrangements, and DFT 3 of the lowest that have just those ligands on the adatom, a further F near it and a whole terrace. The lowest that kept those ligands and the terrace in DFT began the search for paths. But the energies count from a form that r²SCAN+rVV10 puts about 0.20 eV lower. It came from a later check, which compared the minima that DFT had already met with any new ones that a learned potential proposed and DFT relaxed, with the further F at any distance. Another may be lower still.", "series": [{"series": "A metal's adatom takes a ligand from the terrace and desorbs (the element that it takes: F; the atoms of that element that it already has: 0; its other ligands, which are O atoms: 2; the atoms of that element on the cell's terrace: 4)", "what_changes": "the metal and its face", "here": "W on W(110)"}, {"series": "A metal's adatom takes a ligand from the terrace and desorbs (the metal and its face: W on W(110); the atoms of that element that it already has: 0; its other ligands, which are O atoms: 2; the atoms of that element on the cell's terrace: 4)", "what_changes": "the element that it takes", "here": "F"}, {"series": "A metal's adatom takes a ligand from the terrace and desorbs (the metal and its face: W on W(110); the element that it takes: F; its other ligands, which are O atoms: 2; the atoms of that element on the cell's terrace: 4)", "what_changes": "the atoms of that element that it already has", "here": 0}, {"series": "A metal's adatom takes a ligand from the terrace and desorbs (the metal and its face: W on W(110); the element that it takes: F; the atoms of that element that it already has: 0; the atoms of that element on the cell's terrace: 4)", "what_changes": "its other ligands, which are O atoms", "here": 2}, {"series": "A metal's adatom takes a ligand from the terrace and desorbs (the metal and its face: W on W(110); the element that it takes: F; the atoms of that element that it already has: 0; its other ligands, which are O atoms: 2)", "what_changes": "the atoms of that element on the cell's terrace", "here": 4}], "method": {"slab": "The slab was cut from the bulk crystal, with 4 atomic layers. The lowest 2 are held at the bulk's places. For this record DFT relaxed all but the 32 held atoms of the slab's 71 (W₆₅O₂F₄), in a periodic cell of 10.95 by 10.95 Å at 109° (1.13 nm²) that is 22.5 Å high.", "dft": "Plane-wave PAW DFT, with a cutoff of 570 eV (around which the plane waves fade out), a 3×3 mesh of k-points centred on Γ, Gaussian smearing of 0.2 eV and a dipole correction. Each gas is one molecule in a box, at the same cutoff. Structures were converged on r²SCAN+rVV10's own forces, to 0.03 eV/Å unless a doubt says otherwise, by our optimiser, in which a learned potential only chooses the next point. Each energy is then a single point with a search for lower electronic states, magnetic ones included. The values in rev-vdW-DF2 and RPBE are such single points on r²SCAN+rVV10's structures, and not those methods' own minima or saddles. RPBE has no dispersion term, so can put a state that dispersion binds, as it does a large adsorbed molecule, far too high.", "search": "Paths were searched with the potential PET-MAD (PET-MAD-S 1.6, learned from r²SCAN without spin), with D3(BJ) added. From 4 choices of reacting atoms it relaxed 295 poses with the bonds half made, tried to climb from 33 of them to saddles, and drove the bonds from 30 other starts, and found 35 paths, repeats included. The choices were of these sorts: with F pulled along the terrace; with F pulled off the terrace. 8 of the lowest paths were then tried in DFT. The record gives the lowest, preferring those without side reactions. Each saddle has a negative curvature in DFT, and was followed down on both sides. A lower path, or another reaction altogether, may exist. Beside those counts, a second search from 31 new starts, with another learned potential, offered DFT two further paths. The path leaves out a move of over 1 Å on the terrace. So a learned potential tried 259 hops, turns and uptakes, in search of a whole route, with any minima that the terrace's symmetry or an exchange of like atoms relates taken as one. DFT sized 1 route, by a few steps of relaxation at new minima, and across the proposed modes of new saddles.", "zero_point_terms": "They are harmonic, from the vibrations of 8 atoms at and around the reacting bonds, with all the others held.", "warnings": "The optimiser's points go through the program's interface for dynamics, which can warn of a trajectory's energy whenever the search jumps to an unrelated structure. A real change of electronic state at a given structure shows against its single point, and is then listed as a doubt."}, "known_errors": ["This sort of step hasn't been checked against measurements. In a related check of 14 measured bonds of H, O, Cl and I atoms to metals, r²SCAN+rVV10 overbound by a mean 12% (28% in the four with a halogen), where RPBE erred by 5%.", "In 25 such steps whose site and path were searched again, from other seeds and harder, the barrier moved by a mean 0.09 eV (16%). It fell by 0.1 to 0.2 eV in four, and rose by 0.1 to 0.5 eV in six. ", "Energies are electronic ones, extrapolated to no smearing, with no zero-point, thermal or entropy terms and no spin–orbit coupling. They hold for this slab and coverage, and the slab's size wasn't varied for this case.", "The adatom stands for one that a step edge, an ion or earlier etching has supplied, and the cost of making it isn't included. Real metals often etch through a thicker reacted layer, or as dimers and trimers, which weren't calculated."], "doubts": ["The leaving molecule has an open shell, for which semilocal DFT without spin–orbit coupling is less sure. That bears only on the energies to the gas.", "Some of these results are doubtful; see the notes after them."], "reacting_bonds": {"mechanism_searched": "The adatom binds one more F, which may also stay bound to the terrace. The path ends at the adsorbed WO₂F, if that has a minimum, and the desorption is then given only as an energy.", "bonds_to_form": ["W65–F69"], "bonds_free_to_break_or_stay": ["W56–F69"]}, "outcome": "One saddle was found on the path. The step's largest rise is from the surface before the step to the products apart. The barrier counts from before a move of 1.7 Å to the path's start, whose own saddle wasn't located. At the path's end the new ligand is clear of the terrace.", "values": [{"quantity": "barrier", "definition": "The energy of the saddle less that of the surface before the step. The path itself starts 0.85 eV above the latter, and no saddle between those two was converged.", "eV": {"rev-vdW-DF2": 1.12, "RPBE": 1.22}, "zero_point_term_to_add_eV": {"r²SCAN+rVV10": -0.01}}, {"quantity": "reverse barrier", "definition": "The energy of the saddle less that of the path's end.", "eV": {"r²SCAN+rVV10": 1.17, "rev-vdW-DF2": 1.11, "RPBE": 1.26}, "agreement": "The slab's 2 methods with dispersion span 0.06 eV, or 5% of r²SCAN+rVV10's value.", "zero_point_term_to_add_eV": {"r²SCAN+rVV10": -0.02}}, {"quantity": "largest rise", "definition": "Each method's own largest rise from one state to a later one, between the reactants and the products, among the states that it calculated. In r²SCAN+rVV10 it's from the surface before the step to the products apart.", "eV": {"r²SCAN+rVV10": 5.75, "rev-vdW-DF2": 5.21, "RPBE": 3.8}, "agreement": "The slab's 2 methods with dispersion span 0.54 eV, or 9% of r²SCAN+rVV10's value.", "zero_point_term_to_add_eV": {"r²SCAN+rVV10": -0.03}}, {"quantity": "reaction energy", "definition": "The energy of the products apart less that of the surface before the step. It's negative where the step releases energy. The surface after is the lowest of 3 relaxed forms.", "eV": {"r²SCAN+rVV10": 5.75, "rev-vdW-DF2": 5.21, "RPBE": 3.76}, "agreement": "The slab's 2 methods with dispersion agree on the sign, and span 0.54 eV, or 9% of r²SCAN+rVV10's value. RPBE, without dispersion, has the same sign as r²SCAN+rVV10.", "zero_point_term_to_add_eV": {"r²SCAN+rVV10": -0.03}}, {"quantity": "reaction energy before anything leaves", "definition": "The energy of the path's end less that of the surface before the step. The path's end may not be the adsorbed product's lowest form.", "eV": {"r²SCAN+rVV10": 0.03, "rev-vdW-DF2": 0.0, "RPBE": -0.04}, "agreement": "The slab's 2 methods with dispersion span 0.03 eV.", "zero_point_term_to_add_eV": {"r²SCAN+rVV10": 0.0}}, {"quantity": "desorption energy of what leaves", "definition": "The energy of the products apart less that of the path's end. It includes the surface's relaxation afterwards, and no barrier to it was searched for. The path's end may not be the adsorbed product's lowest form.", "eV": {"r²SCAN+rVV10": 5.73, "rev-vdW-DF2": 5.2, "RPBE": 3.8}, "agreement": "The slab's 2 methods with dispersion agree on the sign, and span 0.53 eV, or 9% of r²SCAN+rVV10's value. RPBE, without dispersion, has the same sign as r²SCAN+rVV10.", "zero_point_term_to_add_eV": {"r²SCAN+rVV10": -0.04}}, {"quantity": "reaction energy to the lowest adsorbed product found", "definition": "The energy of the lowest adsorbed product found, less that of the surface before the step. It came from a later check, which compared the minima that DFT had already met with any new ones that a learned potential proposed and DFT relaxed. No path to it is given. In it the adatom is on 4 terrace atoms, and has O at 1.82 Å (on 1 terrace atom), F at 1.88 Å (clear of the terrace) and O at 2.22 Å (on 3 terrace atoms).", "eV": {"r²SCAN+rVV10": -0.14, "rev-vdW-DF2": -0.12, "RPBE": -0.19}, "agreement": "The slab's 2 methods with dispersion agree on the sign, and span 0.02 eV, or 14% of r²SCAN+rVV10's value. RPBE, without dispersion, has the same sign as r²SCAN+rVV10."}, {"quantity": "desorption energy from the lowest adsorbed product found", "definition": "The energy of the products apart less that of this adsorbed product. No barrier to it was searched for.", "eV": {"r²SCAN+rVV10": 5.9, "rev-vdW-DF2": 5.33, "RPBE": 3.94}, "agreement": "The slab's 2 methods with dispersion agree on the sign, and span 0.57 eV, or 10% of r²SCAN+rVV10's value. RPBE, without dispersion, has the same sign as r²SCAN+rVV10."}], "rate_constants": {"about": "log₁₀ of rates in s⁻¹ over one saddle at one site, by harmonic transition-state theory. Each takes its method's energies, and r²SCAN+rVV10's quantum vibrations of the atoms that the zero-point terms cover, with those under 50 cm⁻¹ raised to that. The spread is that of the methods with dispersion. It isn't the whole error, since tunnelling, other paths, anharmonic motion and the other atoms' entropy are left out. None is given where a barrier is too low for the theory, or from a molecule that the method binds by under 3kT. They haven't been checked against measurements, and aren't rates of growth or etching.", "tables": [{"of": "From the surface before the step over the saddle. The products lie above this saddle, so the whole step can be far slower.", "rates": [{"celsius": 25, "log10_per_second": {"r²SCAN+rVV10": -7.5, "rev-vdW-DF2": -6.1, "RPBE": -7.9}, "spread_in_decades": 1.4}, {"celsius": 250, "log10_per_second": {"rev-vdW-DF2": 2.0, "RPBE": 1.0}, "spread_in_decades": 0.8}, {"celsius": 600, "log10_per_second": {"r²SCAN+rVV10": 5.8, "rev-vdW-DF2": 6.3, "RPBE": 5.7}, "spread_in_decades": 0.5}]}, {"of": "Backwards from the path's end over the saddle.", "rates": [{"celsius": 25, "log10_per_second": {"r²SCAN+rVV10": -7.2, "rev-vdW-DF2": -6.3, "RPBE": -8.9}, "spread_in_decades": 0.9}, {"celsius": 250, "log10_per_second": {"rev-vdW-DF2": 1.7, "RPBE": 0.3}, "spread_in_decades": 0.5}, {"celsius": 600, "log10_per_second": {"r²SCAN+rVV10": 5.7, "rev-vdW-DF2": 6.0, "RPBE": 5.1}, "spread_in_decades": 0.3}]}]}, "notes": ["In the surface after the step the other adsorbed F atoms are in the lowest arrangement that was relaxed for this record, so the energies to the gas include their rearranging."], "states": {"about": "All of these are r²SCAN+rVV10's, unless a key names another method. An atom's number is its place in the cell, and a bonded neighbour is any atom within about 1.3 times the sum of the covalent radii, which at a saddle can be a mere contact. Energies count from the surface before the step, with any arriving gas far away. An imaginary wavenumber is from DFT's curvature along a direction that the optimiser's model gave, so its size is a lower limit. Atoms' moments are Hirshfeld's. Where a molecule has no bound empty level, its LUMO is a state of its box. A d band's centre is taken from 10 eV below the Fermi level to 5 eV above. The dipole is the whole cell's, and is positive where its positive end is on top.", "in_order": [{"state": "the surface before the step", "is": "a minimum", "energy_eV": 0.0, "lengths_Å": {"W65–F69": 4.2, "W56–F69": 2.13}, "bonded_neighbours_Å": {"W56": "F69 2.13, 10 W at 2.64 to 3.36", "W65": "O66 1.91, O67 1.92, W49 2.54, W54 2.54, W53 2.78, W50 2.78", "F69": "W52 2.10, W56 2.13"}, "bader_charges_e": {"W56": 0.23, "W65": 0.94, "F69": -0.72}, "work_function_eV": 5.02, "d_band_centres_from_the_fermi_level_eV": {"W56": -0.3, "W65": -0.34}, "dipole_e_Å": 0.03}, {"state": "the path's start", "is": "a minimum", "energy_eV": 0.85, "lengths_Å": {"W65–F69": 3.72, "W56–F69": 2.12}, "other_bonds_since_the_reactants": "W53–F69, W54–O66, W58–O66, W58–F70 and W63–F71 formed, and W52–F69 and W60–F71 parted"}, {"state": "the saddle", "is": "a saddle", "lengths_Å": {"W65–F69": 2.93, "W56–F69": 2.9}, "angles_deg": {"W56–F69–W65": 127}, "imaginary_wavenumber_per_cm": 149, "bonded_neighbours_Å": {"W56": "10 W at 2.61 to 3.23", "W65": "O67 1.83, O66 2.12, W54 2.48, W49 2.58, W50 2.79, W53 2.94", "F69": "W53 2.01"}, "bader_charges_e": {"W56": 0.02, "W65": 0.91, "F69": -0.72}, "work_function_eV": 4.85, "dipole_e_Å": 0.14, "other_bonds_since_the_reactants": "W53–F69, W54–O66, W58–O66, W58–F70 and W63–F71 formed, and W52–F69 and W60–F71 parted"}, {"state": "the path's end", "is": "a minimum", "energy_eV": 0.03, "lengths_Å": {"W65–F69": 1.88, "W56–F69": 5.19}, "bonded_neighbours_Å": {"W56": "10 W at 2.60 to 3.22", "W65": "O67 1.81, O66 2.21, F69 1.88, W54 2.57, W49 2.60, W50 2.84, W53 3.09", "F69": "W65 1.88"}, "bader_charges_e": {"W56": -0.05, "W65": 1.43, "F69": -0.66}, "work_function_eV": 5.37, "dipole_e_Å": -0.18, "other_bonds_since_the_reactants": "W54–O66, W58–O66, W58–F70 and W63–F71 formed, and W52–F69, W60–F71 and W63–F70 parted"}, {"state": "the surface after the step", "is": "a minimum", "bonded_neighbours_Å": {"W56": "10 W at 2.61 to 3.20"}, "bader_charges_e": {"W56": -0.05}, "work_function_eV": 5.08, "dipole_e_Å": 0.0}, {"state": "the leaving gas", "is": "a molecule of WO₂F", "lengths_Å": {"W65–F69": 1.86}, "bonded_neighbours_Å": {"W65": "O67 1.70, O66 1.70, F69 1.86", "F69": "W65 1.86"}, "bader_charges_e": {"W65": 2.41, "F69": -0.65}, "moments_muB": {"molecule": 1.0, "W65": 1.0}, "homo_lumo_gap_eV": {"r²SCAN+rVV10": 2.59}}]}, "structures": {"about": "Positions in Å of the reacting groups and the atoms that hold them, with the vacuum along +z. The minima and saddles are r²SCAN+rVV10's. The slab is periodic in its plane, so two bonded atoms may be printed a cell apart.", "the path's start": "W49 3.70 5.15 12.66; W50 2.65 7.68 12.84; W53 6.42 5.14 12.75; W54 5.45 7.79 12.58; W56 7.35 2.68 12.68; W58 8.21 7.63 12.74; W65 4.54 6.65 14.57; O66 6.56 6.78 14.14; O67 2.99 7.58 14.83; F69 7.00 3.87 14.40", "the saddle": "W49 3.70 5.14 12.66; W50 2.66 7.66 12.86; W53 6.42 5.11 12.82; W54 5.43 7.80 12.57; W56 7.34 2.63 12.60; W58 8.20 7.62 12.73; W65 4.60 6.60 14.58; O66 6.63 6.90 14.05; O67 3.04 7.51 14.85; F69 6.63 4.48 14.71", "the path's end": "W49 3.68 5.15 12.66; W50 2.64 7.68 12.82; W53 6.43 5.17 12.70; W54 5.43 7.79 12.57; W56 7.33 2.67 12.60; W58 8.21 7.68 12.80; W65 4.52 6.60 14.65; O66 6.63 6.76 14.00; O67 2.98 7.54 14.80; F69 5.24 5.79 16.19"}, "notes_on_the_results": {"doubts": ["The path's start lies 0.85 eV above the surface before the step. No path up to it was converged, so a higher saddle may lie there.", "By the path's start, W63–F71 formed too. The equation doesn't show that, and the energies include it."]}, "run_times": ["search for an adatom's site with the learned potential PET-MAD and D3(BJ), 2 runs (71 atoms): 310 to 722 s each on 16 vCPUs (AMD EPYC, Intel Xeon).", "r²SCAN+rVV10 relaxation, with the learned potential PET-MAD choosing the steps, 15 runs (67 to 71 atoms): 125 to 2,000 s each on 16 vCPUs (AMD EPYC, AMD EPYC 9755, Intel Xeon).", "r²SCAN+rVV10 single point, with a search for lower electronic states, 17 runs (67 to 71 atoms): 543 to 1,801 s each on 16 vCPUs (AMD EPYC, AMD EPYC 9755, Intel Xeon, Intel Xeon 6975P-C).", "r²SCAN+rVV10 relaxations of a molecule in the DFT code, from several shapes and spins (4 atoms): 413 s on 8 vCPUs (AMD EPYC).", "starts for a second search with the learned potential PET-MAD and D3(BJ), 3 runs (71 atoms): 230 to 337 s each on 8 vCPUs (AMD EPYC, Intel Xeon).", "searches for saddles and their ends with a learned potential, and not DFT, 8 runs (71 atoms): 54 to 185 s each on one shared H100.", "single points on a second search's paths with the learned potential PET-MAD and D3(BJ), 2 runs (71 atoms): 63 to 66 s each on 4 vCPUs (AMD EPYC, Intel Xeon).", "search for the step's paths with the learned potential PET-MAD and D3(BJ), 3 runs (71 atoms): 1,672 to 2,241 s each on 16 vCPUs (AMD EPYC).", "r²SCAN+rVV10 search for saddles and their ends in the DFT code, with the learned potential PET-MAD choosing the steps, 2 runs (71 atoms): 11,194 to 27,224 s each on 16 vCPUs (AMD EPYC, Intel Xeon).", "search for the lowest product with the learned potential PET-MAD and D3(BJ) (71 atoms): 115 s on 16 vCPUs (AMD EPYC).", "relaxations with the learned potential PET-MAD and D3(BJ) (67 atoms): 308 s on 8 vCPUs (AMD EPYC).", "r²SCAN+rVV10 relaxation of a molecule in the DFT code, with the learned potential PET-MAD choosing the steps, 3 runs (4 atoms): 60 to 199 s each on 8 vCPUs (Intel Xeon).", "r²SCAN+rVV10 single point of a molecule in the DFT code, with a search for lower electronic states, 3 runs (4 atoms): 52 to 107 s each on 8 vCPUs (AMD EPYC, Intel Xeon).", "rev-vdW-DF2 single point of a molecule in the DFT code, with a search for lower electronic states, 2 runs (4 atoms): 42 to 191 s each on 8 vCPUs (AMD EPYC, Intel Xeon).", "RPBE single point of a molecule in the DFT code, with a search for lower electronic states, 2 runs (4 atoms): 29 to 137 s each on 8 vCPUs (AMD EPYC, Intel Xeon).", "rev-vdW-DF2 single point, with a search for lower electronic states, 3 runs (67 to 71 atoms): 522 to 706 s each on 16 vCPUs (AMD EPYC 9755, Intel Xeon).", "RPBE single point, with a search for lower electronic states, 3 runs (67 to 71 atoms): 392 to 625 s each on 16 vCPUs (AMD EPYC 9755, Intel Xeon, Intel Xeon 6975P-C).", "r²SCAN+rVV10 force constants by finite differences in the DFT code, 5 runs (67 to 71 atoms): 780 to 2,961 s each on 16 vCPUs (AMD EPYC 9755, Intel Xeon).", "r²SCAN+rVV10 force constants by finite differences in the DFT code, 2 runs (4 atoms): 284 to 525 s each on 8 vCPUs (AMD EPYC, Intel Xeon).", "rev-vdW-DF2 single points on 3 structures in the DFT code, with a search for lower electronic states (71 atoms): 1,973 s on 16 vCPUs (Intel Xeon).", "RPBE single points on 3 structures in the DFT code, with a search for lower electronic states (71 atoms): 1,240 s on 16 vCPUs (AMD EPYC).", "relaxations with a learned potential, and not DFT (71 atoms): 1 s on one shared H100.", "r²SCAN+rVV10 rough relaxation of a proposed saddle across its mode in the DFT code, with the learned potential PET-MAD choosing the steps, 3 runs (71 atoms): 141 to 186 s each on 16 vCPUs (AMD EPYC 9755).", "r²SCAN+rVV10 rough relaxation of a proposed minimum in the DFT code, with the learned potential PET-MAD choosing the steps, 2 runs (71 atoms): 161 to 202 s each on 16 vCPUs (AMD EPYC 9755)."]}